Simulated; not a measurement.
{"formula": "Hf12ZrN7", "space_group": "R-3", "property": "Bader charges", "method": {"name": "r²SCAN, with Bader's analysis of the density", "program": "our DFT code", "known_error": "In our tests on over 100 crystals, our DFT code's and VASP's mean charges of an element differed by 0.01 e in the median, and by about 0.3 e at most, in perchlorates, where our DFT code's match a calculation with all the electrons."}, "notes": ["Sites are numbered by element in the order of the structure's list, and are given only where an element's atoms differ by 0.05 e or more.", "A Bader charge is not an oxidation state: in a salt it's usually smaller, and in an alloy it also counts how the atoms share the space.", "Our own script averages the atoms' charges, and gives any maximum of the density on a bond between two like atoms of a non-metal or metalloid to those atoms.", "Electrons between the atoms, as in an electride, count as an atom's unless the density has a maximum there.", "The values leave out spin–orbit coupling."], "structure": {"cell": {"a": 11.523, "c": 7.895}, "sites": [["Hf", "18f", 0.0265, 0.4379, 0.6624], ["Hf", "18f", 0.0532, 0.8782, 0.3307], ["Zr", "3a", 0, 0, 0], ["N", "3b", 0, 0, 0.5], ["N", "18f", 0.0522, 0.872, 0.8316]], "relaxed_in": "r²SCAN", "starting_structure": "a calculated one from the Alexandria database"}, "values": {"mean_charges_e": {"Hf": 1.02, "Zr": 1.94, "N": -2.02}, "charges_of_unlike_sites_e": {"Hf1": 0.96, "Hf2": 1.08}, "mean_basin_volumes_Å3": {"Hf": 17.3, "Zr": 11.2, "N": 11.9}}, "ground_state": {"method": "r²SCAN", "program": "our DFT code", "energy_above_hull_meV_per_atom": 94, "magnetic_order": "none"}, "run_times": {"this_property": ["Our DFT code, r²SCAN single point with Bader charges (20 atoms, 7×7×7 k-mesh): 19 s on 16 vCPUs (AMD EPYC)."]}}